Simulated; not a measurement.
{"material": "amorphous Zr₀.₉Al₀.₁O₁.₉₅ on AlGaAs₂", "family": "amorphous insulators on silicon, germanium and other cubic channels", "design": {"channel": "AlGaAs2", "host": "Zr", "guest": "Al", "share": 0.1, "nitrogen": 0}, "what": "one cell of amorphous Zr₀.₉Al₀.₁O₁.₉₅", "formula": "Al4Zr31O68", "method": "Quenched from the melt with the learned potential PET-MAD, which also gave the vibrations, and relaxed with its cell in r²SCAN (our DFT code). The gap with vibrations is from one snapshot, so its difference from the gap at rest is noisy. A gap is at Γ. It passes over one filled level for every 20 anions, and up to as many empty ones that are spread over fewer than ten atoms. The optical permittivity is from r²SCAN in VASP.", "check_against_measurements": {"summary": "This method failed its check, against internal photoemission from one group on 12 channels and photoemission from seven groups on silicon. Between channels, a change in the insulator's conduction edge over the channel's valence edge was 0.68 eV off (root mean square), where 0.5 was allowed and predicting no change gives 0.70. A change of insulator was 0.69 eV off for electrons, against 0.64, and 0.87 for holes, against 0.92. Without silica, both were about twice as far off as predicting no change. Against internal photoemission, the conduction edges of insulators other than silica lay 0.5 eV too low on silicon, on average, and 0.5 eV too high on germanium. Barriers for holes were 0.7 eV too high on average, and Al₂O₃'s and HfO₂'s on silicon 0.9 to 2.3 eV too high. Nine of the alloy channels weren't compared, SiGe among them. The channel's gap, which the barrier for electrons subtracts, is unchecked, as are the density, the permittivity and the bonds.", "properties": {}}, "caveats": ["By our own rule, a cell is partly crystallised if its cations' strongest Bragg peak is over half a perfect crystal's. Glassy ones have 0.15 to 0.4 of it, and some lie between.", "The hybrid's gaps of these glasses can miss those of real films by about 2 eV either way. Silica's is 9.9 eV against a measured 8.9 (Afanas'ev and Stesmans, 2000)."], "quench_ps": 14.1, "partly_crystallised": false, "density_g_cm3": 5.188, "optical_permittivity_zz": 4.362, "gap_ev": {"r2scan": 4.375, "hse06": 5.46, "dielectric_dependent_pbe0": 6.029, "dielectric_dependent_pbe0_with_vibrations": 5.649}, "cations": {"Al": {"anions_around": 4.75, "median_bond_angstrom": 1.783}, "Zr": {"anions_around": 6.645, "median_bond_angstrom": 2.126}}, "largest_force_left_ev_angstrom": 0.035, "structure_from_learned_potential": {"lattice_angstrom": [[10.897, 0.0, 0.0], [0.0, 10.897, 0.0], [0.0, 0.0, 10.897]], "sites_fractional": [["O", 0.1437, 0.1008, 0.5287], ["Zr", 0.235, 0.9842, 0.9157], ["Zr", 0.5048, 0.9278, 0.6206], ["O", 0.2434, 0.5676, 0.4537], ["Zr", 0.366, 0.9622, 0.2058], ["O", 0.1167, 0.3207, 0.602], ["O", 0.7251, 0.2807, 0.5039], ["Zr", 0.2553, 0.4581, 0.6303], ["O", 0.3652, 0.4225, 0.7898], ["O", 0.7797, 0.8721, 0.9848], ["Zr", 0.7356, 0.2175, 0.039], ["O", 0.6555, 0.5613, 0.8519], ["O", 0.8533, 0.3618, 0.7234], ["O", 0.0468, 0.6053, 0.2711], ["Zr", 0.731, 0.1977, 0.6745], ["Zr", 0.1038, 0.7419, 0.7675], ["O", 0.2505, 0.6281, 0.707], ["O", 0.1045, 0.4291, 0.11], ["Zr", 0.2113, 0.5116, 0.2769], ["O", 0.2512, 0.055, 0.3166], ["O", 0.8378, 0.5313, 0.1604], ["Zr", 0.6498, 0.1482, 0.3802], ["O", 0.4191, 0.569, 0.2721], ["O", 0.6512, 0.4969, 0.3482], ["O", 0.5034, 0.829, 0.2145], ["O", 0.8176, 0.9042, 0.5489], ["O", 0.6785, 0.2667, 0.2227], ["O", 0.3683, 0.0458, 0.5376], ["O", 0.9846, 0.6248, 0.6907], ["O", 0.5988, 0.3416, 0.7065], ["Zr", 0.0082, 0.5867, 0.068], ["Zr", 0.6457, 0.7673, 0.8693], ["Zr", 0.2712, 0.154, 0.6618], ["O", 0.2749, 0.8299, 0.8239], ["O", 0.6186, 0.0789, 0.5625], ["O", 0.4894, 0.0735, 0.3202], ["O", 0.9097, 0.1318, 0.6834], ["Zr", 0.7419, 0.7424, 0.5474], ["O", 0.0056, 0.2194, 0.2453], ["Zr", 0.5303, 0.4194, 0.8729], ["O", 0.627, 0.6764, 0.0572], ["O", 0.3011, 0.8138, 0.3351], ["O", 0.5134, 0.7587, 0.7323], ["O", 0.7705, 0.7366, 0.7306], ["O", 0.1104, 0.8861, 0.6406], ["Zr", 0.8331, 0.5471, 0.7474], ["Al", 0.3799, 0.2447, 0.0463], ["O", 0.05, 0.879, 0.4241], ["O", 0.5266, 0.8716, 0.9762], ["Zr", 0.0158, 0.2807, 0.7712], ["Zr", 0.5416, 0.4006, 0.216], ["O", 0.1376, 0.4164, 0.8015], ["Zr", 0.6703, 0.8849, 0.1459], ["Zr", 0.9558, 0.9329, 0.0297], ["O", 0.8683, 0.5768, 0.9364], ["Zr", 0.9698, 0.992, 0.5692], ["O", 0.3489, 0.8107, 0.5677], ["O", 0.2551, 0.5984, 0.1145], ["Zr", 0.5948, 0.4226, 0.5335], ["Zr", 0.3561, 0.2036, 0.3844], ["O", 0.7871, 0.7889, 0.2411], ["O", 0.7459, 0.0278, 0.2822], ["O", 0.9815, 0.9549, 0.2167], ["O", 0.7064, 0.1658, 0.8614], ["Zr", 0.8361, 0.5197, 0.3458], ["Zr", 0.4122, 0.7018, 0.0919], ["O", 0.4513, 0.54, 0.5581], ["O", 0.4254, 0.4277, 0.0419], ["Al", 0.37, 0.7104, 0.7787], ["O", 0.8773, 0.1119, 0.0894], ["Zr", 0.0486, 0.257, 0.4292], ["Zr", 0.2254, 0.9194, 0.4712], ["O", 0.0566, 0.8859, 0.8838], ["Al", 0.9023, 0.0857, 0.2615], ["Zr", 0.542, 0.0505, 0.9059], ["Zr", 0.2496, 0.4795, 0.9468], ["O", 0.2347, 0.2845, 0.9927], ["O", 0.1487, 0.1323, 0.7987], ["O", 0.3678, 0.0734, 0.0392], ["O", 0.5149, 0.3106, 0.3948], ["Zr", 0.4083, 0.6808, 0.4383], ["O", 0.0014, 0.7658, 0.1013], ["O", 0.6307, 0.0671, 0.0724], ["Zr", 0.9644, 0.7842, 0.2909], ["O", 0.1106, 0.0581, 0.0363], ["O", 0.5038, 0.2392, 0.939], ["O", 0.9452, 0.4021, 0.4211], ["O", 0.2096, 0.3295, 0.3491], ["Al", 0.7339, 0.5535, 0.0291], ["O", 0.9214, 0.1134, 0.4265], ["O", 0.6217, 0.953, 0.768], ["O", 0.9434, 0.287, 0.9468], ["O", 0.8714, 0.6784, 0.4291], ["O", 0.5719, 0.7941, 0.4913], ["O", 0.296, 0.8489, 0.074], ["O", 0.3841, 0.0491, 0.7819], ["Zr", 0.0655, 0.2374, 0.0722], ["O", 0.4012, 0.6265, 0.9163], ["O", 0.3498, 0.2933, 0.5686], ["O", 0.6622, 0.406, 0.0368], ["O", 0.4004, 0.2711, 0.2057], ["O", 0.7309, 0.5467, 0.578], ["O", 0.1182, 0.62, 0.9213]]}, "structure_after_r2scan": {"lattice_angstrom": [[11.19, -0.352, -0.152], [-0.352, 10.418, 0.06], [-0.152, 0.06, 11.062]], "sites_fractional": [["O", 0.146, 0.0965, 0.5239], ["Zr", 0.2359, 0.9377, 0.9511], ["Zr", 0.5077, 0.9332, 0.6044], ["O", 0.2325, 0.5825, 0.4418], ["Zr", 0.3875, 0.9479, 0.2254], ["O", 0.0652, 0.3526, 0.5714], ["O", 0.7329, 0.3309, 0.4837], ["Zr", 0.2407, 0.4529, 0.5814], ["O", 0.4099, 0.402, 0.8455], ["O", 0.765, 0.9173, 0.9651], ["Zr", 0.7281, 0.2108, 0.0816], ["O", 0.6516, 0.5657, 0.8608], ["O", 0.8265, 0.3586, 0.7417], ["O", 0.0864, 0.6332, 0.232], ["Zr", 0.7088, 0.1797, 0.7056], ["Zr", 0.1064, 0.725, 0.76], ["O", 0.2502, 0.5939, 0.7143], ["O", 0.0841, 0.4109, 0.1451], ["Zr", 0.2131, 0.5094, 0.2585], ["O", 0.2637, 0.0472, 0.3234], ["O", 0.8343, 0.5581, 0.1757], ["Zr", 0.6539, 0.1786, 0.3856], ["O", 0.4015, 0.5752, 0.2812], ["O", 0.6268, 0.5446, 0.3786], ["O", 0.5172, 0.8181, 0.2033], ["O", 0.8396, 0.8753, 0.554], ["O", 0.6763, 0.3287, 0.2405], ["O", 0.3653, 0.0461, 0.5595], ["O", 0.9919, 0.5793, 0.7068], ["O", 0.589, 0.3256, 0.7003], ["Zr", 0.0118, 0.5689, 0.0517], ["Zr", 0.6547, 0.7741, 0.8616], ["Zr", 0.2539, 0.1589, 0.6954], ["O", 0.2715, 0.8249, 0.8092], ["O", 0.6383, 0.0836, 0.5476], ["O", 0.4955, 0.0787, 0.3321], ["O", 0.8761, 0.1275, 0.6907], ["Zr", 0.7409, 0.7395, 0.4766], ["O", 0.0339, 0.1666, 0.24], ["Zr", 0.5766, 0.3796, 0.8835], ["O", 0.6713, 0.7124, 0.0483], ["O", 0.3171, 0.8177, 0.3485], ["O", 0.5215, 0.7745, 0.7252], ["O", 0.7997, 0.7566, 0.7721], ["O", 0.0987, 0.8592, 0.6169], ["Zr", 0.825, 0.5631, 0.7592], ["Al", 0.3652, 0.2299, 0.0769], ["O", 0.0552, 0.8735, 0.3734], ["O", 0.5119, 0.8653, 0.9602], ["Zr", 0.0004, 0.2963, 0.7433], ["Zr", 0.5207, 0.4341, 0.2471], ["O", 0.1973, 0.3428, 0.7534], ["Zr", 0.6867, 0.8787, 0.1439], ["Zr", 0.9441, 0.933, 0.9983], ["O", 0.8659, 0.5728, 0.9438], ["Zr", 0.9755, 0.0016, 0.5953], ["O", 0.3473, 0.7956, 0.5802], ["O", 0.2924, 0.5382, 0.0863], ["Zr", 0.5906, 0.44, 0.5504], ["Zr", 0.3538, 0.1973, 0.4063], ["O", 0.7574, 0.802, 0.3014], ["O", 0.7635, 0.1089, 0.2591], ["O", 0.8962, 0.9342, 0.1816], ["O", 0.6687, 0.1883, 0.8881], ["Zr", 0.8063, 0.4687, 0.3405], ["Zr", 0.4319, 0.6823, 0.0688], ["O", 0.4338, 0.532, 0.5592], ["O", 0.5483, 0.5146, 0.0879], ["Al", 0.3709, 0.7166, 0.7493], ["O", 0.8887, 0.1512, 0.0353], ["Zr", 0.0546, 0.2503, 0.4121], ["Zr", 0.2131, 0.9107, 0.4693], ["O", 0.058, 0.8642, 0.8742], ["Al", 0.9115, 0.063, 0.281], ["Zr", 0.5179, 0.0546, 0.927], ["Zr", 0.2608, 0.4688, 0.9031], ["O", 0.241, 0.2885, 0.005], ["O", 0.086, 0.1162, 0.7454], ["O", 0.3576, 0.0595, 0.0704], ["O", 0.513, 0.3115, 0.4182], ["Zr", 0.4125, 0.6815, 0.4392], ["O", 0.9778, 0.7612, 0.0787], ["O", 0.6114, 0.0501, 0.0939], ["Zr", 0.9516, 0.7565, 0.2696], ["O", 0.1058, 0.046, 0.0242], ["O", 0.5049, 0.2475, 0.0112], ["O", 0.9473, 0.3752, 0.3481], ["O", 0.2191, 0.3387, 0.3753], ["Al", 0.7322, 0.5558, 0.0404], ["O", 0.9244, 0.0969, 0.439], ["O", 0.5891, 0.0126, 0.7581], ["O", 0.0252, 0.3526, 0.9157], ["O", 0.8799, 0.6357, 0.411], ["O", 0.5664, 0.8047, 0.4809], ["O", 0.2984, 0.8212, 0.0845], ["O", 0.3435, 0.0736, 0.8369], ["Zr", 0.0644, 0.2363, 0.0607], ["O", 0.3952, 0.6387, 0.8975], ["O", 0.331, 0.2884, 0.5751], ["O", 0.7231, 0.3871, 0.0135], ["O", 0.3835, 0.2936, 0.2229], ["O", 0.7144, 0.5812, 0.6006], ["O", 0.1268, 0.6099, 0.9205]]}, "run_times": ["r²SCAN and HSE06 on the channel's crystal in our DFT code (8 atoms): 41 s on 16 vCPUs (AMD EPYC).", "melt, quench and vibrations of the glass with PET-MAD, 6 runs (103 atoms): 2,084 to 2,220 s each on 4 vCPUs (AMD EPYC).", "r²SCAN relaxation of the glass in our DFT code, 6 runs (103 atoms): 127 to 911 s each on 16 vCPUs (AMD EPYC, Intel Xeon).", "levels of the glass in our DFT code, once with HSE06 and twice with dielectric-dependent PBE0, 6 runs (103 atoms): 203 to 425 s each on 16 vCPUs (AMD EPYC, Intel Xeon).", "melt and quench of the insulator on the channel with PET-MAD, 10 runs (227 atoms): 588 to 1,374 s each on 16 vCPUs (AMD EPYC, Intel Xeon).", "r²SCAN relaxation of the stack in our DFT code, 10 runs (227 atoms): 173 to 424 s each on 16 vCPUs (AMD EPYC, Intel Xeon)."]}